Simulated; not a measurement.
{"formula": "C7H10B2O5", "space_group": "P-1", "property": "band gap under pressure", "method": {"name": "r²SCAN+rVV10, from cells of slightly less and more volume with the shape and atoms relaxed, at 0 K", "program": "dft", "known_error": "In our tests of r²SCAN on nine mostly stiff crystals without moments, the gap's dE/d ln V was on average 1.0 eV from the measured one and its dE/dP 7 meV per GPa, though a soft crystal's error per GPa can be many times that."}, "notes": ["Its molecules, chains or layers are only weakly bound to one another, so the modulus, and any slope per GPa, is rough.", "The remaining notes are on the crystal's structure and ground state.", "In a crystal of molecules, the gap in r²SCAN+rVV10 was typically 35 to 45% narrower than by G₀W₀ in our tests."], "structure": {"cell": {"a": 4.961, "b": 7.542, "c": 12.198, "alpha": 77.94, "beta": 80.51, "gamma": 77.41}, "sites": [["C", "2i", 0.0438, 0.0199, 0.2955], ["C", "2i", 0.0696, 0.8726, 0.2392], ["C", "2i", 0.1002, 0.1282, 0.8417], ["C", "2i", 0.163, 0.8255, 0.7332], ["C", "2i", 0.1739, 0.5678, 0.3413], ["C", "2i", 0.3056, 0.9705, 0.8656], ["C", "2i", 0.3365, 0.8197, 0.8127], ["H", "2i", 0.0155, 0.5248, 0.3058], ["H", "2i", 0.0873, 0.6092, 0.4226], ["H", "2i", 0.1885, 0.7101, 0.6897], ["H", "2i", 0.2389, 0.4176, 0.9951], ["H", "2i", 0.3076, 0.1455, 0.5], ["H", "2i", 0.3491, 0.4532, 0.3518], ["H", "2i", 0.3447, 0.633, 0.0932], ["H", "2i", 0.443, 0.9653, 0.9272], ["H", "2i", 0.4661, 0.7891, 0.3581], ["H", "2i", 0.4979, 0.6999, 0.8328], ["B", "2i", 0.0639, 0.2913, 0.9072], ["B", "2i", 0.2296, 0.016, 0.3885], ["O", "2i", 0.175, 0.1582, 0.4459], ["O", "2i", 0.1874, 0.5928, 0.0737], ["O", "2i", 0.2772, 0.718, 0.265], ["O", "2i", 0.2866, 0.3208, 0.9484], ["O", "2i", 0.4481, 0.8715, 0.4118]], "relaxed_in": "r²SCAN+rVV10", "starting_structure": "a measured one from the Crystallography Open Database"}, "values": {"gap_slope_with_pressure_meV_per_GPa": -204, "gap_slope_with_log_volume_eV": 2.62, "least_direct_gap_slope_with_log_volume_eV": 2.55, "hydrostatic_bulk_modulus_GPa": 12.8}, "ground_state": {"method": "r²SCAN+rVV10", "program": "dft", "energy_above_hull_meV_per_atom": 207, "band_gap_eV": 3.85, "magnetic_order": "none"}, "notes_on_the_results": {"notes": ["With 2% less and more volume (steps of 0.02 in ln V), and the shape and atoms relaxed, the pressure changes by +0.28 and −0.23 GPa, which is a bulk modulus of 12.8 GPa. Each 1% of volume changes a by 0.23%, b by 0.23% and c by 0.37%, and the angles too.", "The r²SCAN+rVV10 gap changes by −54 meV when squeezed and by +50 meV when stretched, so dE/d ln V is 2.62 eV and dE/dP is −204.3 meV per GPa.", "The least direct gap changes by −53 meV when squeezed and by +49 meV when stretched, so its dE/d ln V is 2.55 eV and its dE/dP is −198.9 meV per GPa.", "The remaining notes are on the crystal's structure and ground state.", "Its volume ends 5% smaller than in the measured structure from which it began. The calculation leaves out thermal and zero-point expansion."]}, "run_times": {"this_property": ["r²SCAN+rVV10 relaxation in a fixed cell, 11 runs (48 atoms, 112 k-points): from 21 s (4 steps) to 87 s (7 steps) on 16 vCPUs, summing to 8.6 min.", "r²SCAN+rVV10 single point with band energies, 3 runs (48 atoms, 24 k-points, bands at 42 k-points): 7 to 8 s each on 16 vCPUs (AMD EPYC), summing to 23 s.", "Together these used 2.4 vCPU-hours."]}}